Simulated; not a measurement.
{"material": "amorphous B₀.₉Al₀.₁O₁.₂₉N₀.₁₄ on GaN", "family": "amorphous insulators on GaN and silicon carbide", "design": {"channel": "GaN", "host": "B", "guest": "Al", "share": 0.1, "nitrogen": 0.1}, "what": "one periodic stack of amorphous B₀.₉Al₀.₁O₁.₂₉N₀.₁₄ and GaN(0001), with two interfaces", "formula": "Al6Ga120B53H18N129O84", "method": "Quenched from the melt with the learned potential PET-MAD, and partly relaxed in r²SCAN with the channel's inner planes held. The barriers use this stack's line-up, HSE06 edges for the channel, and dielectric-dependent PBE0 edges for the vibrating glass. The channel is two mirrored halves, whose backs are capped with hydrogen and face each other across a gap.", "check_against_measurements": {"summary": "Barriers for holes were compared with 18 photoemission values from three groups, mostly of simple oxides on GaN. A change of insulator within one group's values was 0.63 eV off, against 1.03 eV for predicting no change, but among the metal oxides alone it was hardly better than predicting no change. Barriers for electrons failed the same check (1.6 eV off, no better than no change), and oxynitrides, the interface's own dipole and the other properties are unchecked.", "properties": {"barrier for holes": {"bar": "missed, with an error in a change of 0.63 eV, where 0.5 was allowed and predicting no change gives 1.03", "least_change_taken_as_resolved": "0.65 eV"}}, "failed": {"barrier for electrons": "an error in a change of 1.63 eV, against a bar of 0.50 and 1.60 for predicting no change"}}, "known_limit": "Against 12 measured cases on GaN and SiC, ten of this method's conduction edges were within about 0.8 eV, as often high as low. MgO's was about 3 eV too low, and that of an oxide of Al and Ti 1.5 eV too high. So a change in the barrier for electrons between insulators was no better than predicting none.", "caveats": ["By our own rule, a cell is partly crystallised if its cations' strongest Bragg peak is over half a perfect crystal's. Glassy ones have 0.15 to 0.4 of it, and some lie between.", "The hybrid's gaps of these glasses can miss those of real films by about 2 eV either way. Silica's is 9.9 eV against a measured 8.9 (Afanas'ev and Stesmans, 2000), and MgO's barriers on GaN are 2.3 eV for holes and 0.1 for electrons, against a measured 1.2 and 2.8 (Supardan and colleagues, 2019)."], "quench_ps": 13.8, "partly_crystallised": false, "strongest_bragg_peak_of_the_cations": 0.14, "barriers_ev": {"electrons": 4.746, "holes": 1.04}, "r2scan_gap_at_one_k_point_ev": 0.498, "largest_force_left_ev_angstrom": 0.092, "structure_from_learned_potential": {"lattice_angstrom": [[9.567, 5.524, 0.0], [-9.567, 5.524, 0.0], [0.0, 0.0, 50.081]], "sites_fractional": [["Ga", 0.0075, 0.5039, 0.5564], ["Ga", 0.1711, 0.8385, 0.5607], ["Ga", 0.998, 0.0008, 0.5579], ["Ga", 0.1634, 0.333, 0.5612], ["Ga", 0.3367, 0.6705, 0.5593], ["Ga", 0.3316, 0.1684, 0.559], ["Ga", 0.4974, 0.5009, 0.5599], ["Ga", 0.6681, 0.834, 0.5628], ["Ga", 0.5016, 0.0023, 0.5606], ["Ga", 0.6652, 0.3391, 0.5579], ["Ga", 0.8373, 0.6675, 0.5601], ["Ga", 0.8329, 0.1675, 0.559], ["N", 0.1705, 0.6737, 0.5466], ["N", 0.3368, 0.0039, 0.5477], ["N", 0.1646, 0.1672, 0.5462], ["N", 0.3302, 0.4992, 0.5477], ["N", 0.5023, 0.8358, 0.5474], ["N", 0.4972, 0.3341, 0.5468], ["N", 0.6694, 0.6682, 0.5487], ["N", 0.8331, 0.9997, 0.5467], ["N", 0.6655, 0.1719, 0.5471], ["N", 0.8377, 0.5011, 0.5467], ["N", 0.0025, 0.8351, 0.548], ["N", 0.9996, 0.333, 0.5467], ["Ga", 0.1682, 0.6686, 0.5078], ["Ga", 0.3344, 0.0006, 0.5085], ["Ga", 0.1664, 0.1671, 0.5079], ["Ga", 0.3325, 0.4994, 0.5086], ["Ga", 0.5009, 0.8339, 0.5087], ["Ga", 0.4992, 0.3333, 0.5079], ["Ga", 0.6671, 0.6678, 0.5091], ["Ga", 0.8327, 0.9992, 0.5081], ["Ga", 0.6661, 0.167, 0.5082], ["Ga", 0.8337, 0.5001, 0.5077], ["Ga", 0.0007, 0.8335, 0.5084], ["Ga", 0.0002, 0.3322, 0.5079], ["N", 0.0, 0.5, 0.4956], ["N", 0.1667, 0.8333, 0.4956], ["N", 0.0, 0.0, 0.4956], ["N", 0.1667, 0.3333, 0.4956], ["N", 0.3333, 0.6667, 0.4956], ["N", 0.3333, 0.1667, 0.4956], ["N", 0.5, 0.5, 0.4956], ["N", 0.6667, 0.8333, 0.4956], ["N", 0.5, 0.0, 0.4956], ["N", 0.6667, 0.3333, 0.4956], ["N", 0.8333, 0.6667, 0.4956], ["N", 0.8333, 0.1667, 0.4956], ["Ga", 0.0, 0.5, 0.4565], ["Ga", 0.1667, 0.8333, 0.4565], ["Ga", 0.0, 0.0, 0.4565], ["Ga", 0.1667, 0.3333, 0.4565], ["Ga", 0.3333, 0.6667, 0.4565], ["Ga", 0.3333, 0.1667, 0.4565], ["Ga", 0.5, 0.5, 0.4565], ["Ga", 0.6667, 0.8333, 0.4565], ["Ga", 0.5, 0.0, 0.4565], ["Ga", 0.6667, 0.3333, 0.4565], ["Ga", 0.8333, 0.6667, 0.4565], ["Ga", 0.8333, 0.1667, 0.4565], ["N", 0.1667, 0.6667, 0.4437], ["N", 0.3333, 1.0, 0.4437], ["N", 0.1667, 0.1667, 0.4437], ["N", 0.3333, 0.5, 0.4437], ["N", 0.5, 0.8333, 0.4437], ["N", 0.5, 0.3333, 0.4437], ["N", 0.6667, 0.6667, 0.4437], ["N", 0.8333, 1.0, 0.4437], ["N", 0.6667, 0.1667, 0.4437], ["N", 0.8333, 0.5, 0.4437], ["N", 0.0, 0.8333, 0.4437], ["N", 1.0, 0.3333, 0.4437], ["Ga", 0.1667, 0.6667, 0.4047], ["Ga", 0.3333, 1.0, 0.4047], ["Ga", 0.1667, 0.1667, 0.4047], ["Ga", 0.3333, 0.5, 0.4047], ["Ga", 0.5, 0.8333, 0.4047], ["Ga", 0.5, 0.3333, 0.4047], ["Ga", 0.6667, 0.6667, 0.4047], ["Ga", 0.8333, 1.0, 0.4047], ["Ga", 0.6667, 0.1667, 0.4047], ["Ga", 0.8333, 0.5, 0.4047], ["Ga", 0.0, 0.8333, 0.4047], ["Ga", 1.0, 0.3333, 0.4047], ["N", 0.0, 0.5, 0.3919], ["N", 0.1667, 0.8333, 0.3919], ["N", 0.0, 0.0, 0.3919], ["N", 0.1667, 0.3333, 0.3919], ["N", 0.3333, 0.6667, 0.3919], ["N", 0.3333, 0.1667, 0.3919], ["N", 0.5, 0.5, 0.3919], ["N", 0.6667, 0.8333, 0.3919], ["N", 0.5, 0.0, 0.3919], ["N", 0.6667, 0.3333, 0.3919], ["N", 0.8333, 0.6667, 0.3919], ["N", 0.8333, 0.1667, 0.3919], ["Ga", 0.0, 0.5, 0.3528], ["Ga", 0.1667, 0.8333, 0.3528], ["Ga", 0.0, 0.0, 0.3528], ["Ga", 0.1667, 0.3333, 0.3528], ["Ga", 0.3333, 0.6667, 0.3528], ["Ga", 0.3333, 0.1667, 0.3528], ["Ga", 0.5, 0.5, 0.3528], ["Ga", 0.6667, 0.8333, 0.3528], ["Ga", 0.5, 0.0, 0.3528], ["Ga", 0.6667, 0.3333, 0.3528], ["Ga", 0.8333, 0.6667, 0.3528], ["Ga", 0.8333, 0.1667, 0.3528], ["N", 0.1667, 0.6667, 0.34], ["N", 0.3333, 1.0, 0.34], ["N", 0.1667, 0.1667, 0.34], ["N", 0.3333, 0.5, 0.34], ["N", 0.5, 0.8333, 0.34], ["N", 0.5, 0.3333, 0.34], ["N", 0.6667, 0.6667, 0.34], ["N", 0.8333, 1.0, 0.34], ["N", 0.6667, 0.1667, 0.34], ["N", 0.8333, 0.5, 0.34], ["N", 0.0, 0.8333, 0.34], ["N", 1.0, 0.3333, 0.34], ["H", 0.3333, 1.0, 0.3197], ["H", 0.1667, 0.1667, 0.3197], ["H", 0.3333, 0.5, 0.3197], ["H", 0.5, 0.8333, 0.3197], ["H", 0.6667, 0.6667, 0.3197], ["H", 0.6667, 0.1667, 0.3197], ["H", 0.8333, 0.5, 0.3197], ["H", 0.0, 0.8333, 0.3197], ["H", 1.0, 0.3333, 0.3197], ["Ga", 0.9984, 0.4992, 0.0063], ["Ga", 0.1759, 0.8364, 0.9996], ["Ga", 0.9978, 0.9942, 0.9997], ["Ga", 0.1672, 0.3251, 0.9997], ["Ga", 0.338, 0.6603, 0.0002], ["Ga", 0.3291, 0.1672, 0.0012], ["Ga", 0.5067, 0.499, 0.9994], ["Ga", 0.6559, 0.829, 0.9963], ["Ga", 0.495, 0.997, 0.0011], ["Ga", 0.6692, 0.3304, 0.9999], ["Ga", 0.8314, 0.6716, 0.0022], ["Ga", 0.8264, 0.1595, 0.0011], ["N", 0.1692, 0.6636, 0.0121], ["N", 0.3342, 0.0032, 0.0136], ["N", 0.1586, 0.1582, 0.0144], ["N", 0.3345, 0.4908, 0.0127], ["N", 0.4959, 0.832, 0.0134], ["N", 0.5039, 0.3315, 0.0125], ["N", 0.6648, 0.6712, 0.0132], ["N", 0.828, 0.9935, 0.0113], ["N", 0.6628, 0.1627, 0.0136], ["N", 0.8326, 0.5033, 0.0131], ["N", 0.0054, 0.8302, 0.0125], ["N", 0.9973, 0.3297, 0.0115], ["Ga", 0.1692, 0.6685, 0.0522], ["Ga", 0.3339, 0.001, 0.0522], ["Ga", 0.1654, 0.1651, 0.0524], ["Ga", 0.3339, 0.4984, 0.0515], ["Ga", 0.5006, 0.8335, 0.0518], ["Ga", 0.5004, 0.3333, 0.0516], ["Ga", 0.6653, 0.6679, 0.0518], ["Ga", 0.832, 0.9976, 0.051], ["Ga", 0.6655, 0.1659, 0.0522], ["Ga", 0.8315, 0.5003, 0.0527], ["Ga", 0.0016, 0.8338, 0.0517], ["Ga", 0.0002, 0.3311, 0.0522], ["N", 0.0, 0.5, 0.0646], ["N", 0.1667, 0.8333, 0.0646], ["N", 0.0, 0.0, 0.0646], ["N", 0.1667, 0.3333, 0.0646], ["N", 0.3333, 0.6667, 0.0646], ["N", 0.3333, 0.1667, 0.0646], ["N", 0.5, 0.5, 0.0646], ["N", 0.6667, 0.8333, 0.0646], ["N", 0.5, 0.0, 0.0646], ["N", 0.6667, 0.3333, 0.0646], ["N", 0.8333, 0.6667, 0.0646], ["N", 0.8333, 0.1667, 0.0646], ["Ga", 0.0, 0.5, 0.1037], ["Ga", 0.1667, 0.8333, 0.1037], ["Ga", 0.0, 0.0, 0.1037], ["Ga", 0.1667, 0.3333, 0.1037], ["Ga", 0.3333, 0.6667, 0.1037], ["Ga", 0.3333, 0.1667, 0.1037], ["Ga", 0.5, 0.5, 0.1037], ["Ga", 0.6667, 0.8333, 0.1037], ["Ga", 0.5, 0.0, 0.1037], ["Ga", 0.6667, 0.3333, 0.1037], ["Ga", 0.8333, 0.6667, 0.1037], ["Ga", 0.8333, 0.1667, 0.1037], ["N", 0.1667, 0.6667, 0.1165], ["N", 0.3333, 1.0, 0.1165], ["N", 0.1667, 0.1667, 0.1165], ["N", 0.3333, 0.5, 0.1165], ["N", 0.5, 0.8333, 0.1165], ["N", 0.5, 0.3333, 0.1165], ["N", 0.6667, 0.6667, 0.1165], ["N", 0.8333, 1.0, 0.1165], ["N", 0.6667, 0.1667, 0.1165], ["N", 0.8333, 0.5, 0.1165], ["N", 0.0, 0.8333, 0.1165], ["N", 1.0, 0.3333, 0.1165], ["Ga", 0.1667, 0.6667, 0.1556], ["Ga", 0.3333, 1.0, 0.1556], ["Ga", 0.1667, 0.1667, 0.1556], ["Ga", 0.3333, 0.5, 0.1556], ["Ga", 0.5, 0.8333, 0.1556], ["Ga", 0.5, 0.3333, 0.1556], ["Ga", 0.6667, 0.6667, 0.1556], ["Ga", 0.8333, 1.0, 0.1556], ["Ga", 0.6667, 0.1667, 0.1556], ["Ga", 0.8333, 0.5, 0.1556], ["Ga", 0.0, 0.8333, 0.1556], ["Ga", 1.0, 0.3333, 0.1556], ["N", 0.0, 0.5, 0.1684], ["N", 0.1667, 0.8333, 0.1684], ["N", 0.0, 0.0, 0.1684], ["N", 0.1667, 0.3333, 0.1684], ["N", 0.3333, 0.6667, 0.1684], ["N", 0.3333, 0.1667, 0.1684], ["N", 0.5, 0.5, 0.1684], ["N", 0.6667, 0.8333, 0.1684], ["N", 0.5, 0.0, 0.1684], ["N", 0.6667, 0.3333, 0.1684], ["N", 0.8333, 0.6667, 0.1684], ["N", 0.8333, 0.1667, 0.1684], ["Ga", 0.0, 0.5, 0.2074], ["Ga", 0.1667, 0.8333, 0.2074], ["Ga", 0.0, 0.0, 0.2074], ["Ga", 0.1667, 0.3333, 0.2074], ["Ga", 0.3333, 0.6667, 0.2074], ["Ga", 0.3333, 0.1667, 0.2074], ["Ga", 0.5, 0.5, 0.2074], ["Ga", 0.6667, 0.8333, 0.2074], ["Ga", 0.5, 0.0, 0.2074], ["Ga", 0.6667, 0.3333, 0.2074], ["Ga", 0.8333, 0.6667, 0.2074], ["Ga", 0.8333, 0.1667, 0.2074], ["N", 0.1667, 0.6667, 0.2202], ["N", 0.3333, 1.0, 0.2202], ["N", 0.1667, 0.1667, 0.2202], ["N", 0.3333, 0.5, 0.2202], ["N", 0.5, 0.8333, 0.2202], ["N", 0.5, 0.3333, 0.2202], ["N", 0.6667, 0.6667, 0.2202], ["N", 0.8333, 1.0, 0.2202], ["N", 0.6667, 0.1667, 0.2202], ["N", 0.8333, 0.5, 0.2202], ["N", 0.0, 0.8333, 0.2202], ["N", 1.0, 0.3333, 0.2202], ["H", 0.3333, 1.0, 0.2406], ["H", 0.1667, 0.1667, 0.2406], ["H", 0.3333, 0.5, 0.2406], ["H", 0.5, 0.8333, 0.2406], ["H", 0.6667, 0.6667, 0.2406], ["H", 0.6667, 0.1667, 0.2406], ["H", 0.8333, 0.5, 0.2406], ["H", 0.0, 0.8333, 0.2406], ["H", 1.0, 0.3333, 0.2406], ["O", 0.248, 0.9192, 0.6852], ["O", 0.3747, 0.9551, 0.7927], ["B", 0.4976, 0.78, 0.898], ["O", 0.6732, 0.4289, 0.5931], ["Al", 0.6568, 0.842, 0.6337], ["B", 0.7942, 0.276, 0.9532], ["Al", 0.5223, 0.0538, 0.6323], ["B", 0.1092, 0.4596, 0.7174], ["O", 0.2145, 0.8545, 0.5964], ["O", 0.8986, 0.5475, 0.854], ["O", 0.1497, 0.4603, 0.6914], ["B", 0.007, 0.533, 0.8456], ["N", 0.736, 0.0237, 0.8147], ["O", 0.825, 0.386, 0.7023], ["O", 0.8293, 0.579, 0.6811], ["Al", 0.6436, 0.9927, 0.678], ["N", 0.7862, 0.6867, 0.719], ["B", 0.299, 0.2068, 0.8683], ["O", 0.751, 0.1445, 0.695], ["O", 0.6971, 0.5932, 0.9238], ["O", 0.8561, 0.2317, 0.8312], ["B", 0.2898, 0.3809, 0.7918], ["O", 0.796, 0.1411, 0.5946], ["O", 0.99, 0.3331, 0.6282], ["B", 0.3143, 0.2953, 0.9112], ["O", 0.5918, 0.4487, 0.6355], ["O", 0.0953, 0.5293, 0.7744], ["O", 0.6265, 0.8104, 0.8385], ["B", 0.4766, 0.714, 0.9492], ["O", 0.2293, 0.8493, 0.9646], ["O", 0.2063, 0.2557, 0.8635], ["O", 0.8809, 0.6493, 0.5959], ["N", 0.6144, 0.8252, 0.9589], ["O", 0.7782, 0.1481, 0.9639], ["B", 0.9706, 0.4294, 0.6156], ["O", 0.973, 0.9496, 0.9638], ["B", 0.6522, 0.8741, 0.8131], ["B", 0.3519, 0.9602, 0.6675], ["B", 0.8316, 0.3457, 0.9052], ["N", 0.1362, 0.2721, 0.5974], ["N", 0.443, 0.6832, 0.9204], ["O", 0.8584, 0.4457, 0.6192], ["O", 0.1658, 0.3215, 0.7807], ["O", 0.7499, 0.9008, 0.6676], ["B", 0.6849, 0.5936, 0.9509], ["B", 0.3641, 0.5478, 0.9078], ["B", 0.3196, 0.1849, 0.8203], ["N", 0.7242, 0.0282, 0.8654], ["O", 0.2813, 0.2935, 0.8187], ["B", 0.2146, 0.903, 0.6206], ["O", 0.524, 0.6836, 0.6448], ["B", 0.4248, 0.0912, 0.7861], ["B", 0.7255, 0.1006, 0.8898], ["B", 0.8128, 0.6948, 0.9107], ["O", 0.6549, 0.344, 0.6704], ["B", 0.2037, 0.6611, 0.6572], ["O", 0.1523, 0.2799, 0.9647], ["B", 0.5336, 0.9084, 0.723], ["O", 0.2927, 0.1668, 0.5954], ["O", 0.0402, 0.3448, 0.7327], ["O", 0.8572, 0.4771, 0.9002], ["B", 0.8259, 0.1658, 0.8051], ["B", 0.1928, 0.6, 0.6069], ["B", 0.5993, 0.3353, 0.6459], ["O", 0.4113, 0.4919, 0.789], ["B", 0.1703, 0.1614, 0.5983], ["O", 0.4888, 0.0294, 0.6715], ["N", 0.3171, 0.1289, 0.8463], ["O", 0.4284, 0.8432, 0.8866], ["O", 0.1803, 0.7363, 0.7988], ["B", 0.6542, 0.8764, 0.8623], ["O", 0.744, 0.3482, 0.966], ["B", 0.8116, 0.5162, 0.6038], ["B", 0.7701, 0.4389, 0.6846], ["B", 0.3062, 0.9944, 0.8535], ["O", 0.3162, 0.6596, 0.5958], ["O", 0.6102, 0.7929, 0.8848], ["O", 0.1046, 0.5446, 0.8642], ["O", 0.8752, 0.226, 0.7818], ["O", 0.4916, 0.4893, 0.5963], ["B", 0.2101, 0.609, 0.7542], ["B", 0.1233, 0.794, 0.6857], ["O", 0.0175, 0.7848, 0.7003], ["O", 0.2121, 0.1973, 0.9261], ["O", 0.4848, 0.9909, 0.9622], ["O", 0.3359, 0.6995, 0.6641], ["O", 0.6729, 0.0365, 0.9135], ["O", 0.0627, 0.5046, 0.5934], ["B", 0.7502, 0.245, 0.7099], ["B", 0.5721, 0.4519, 0.609], ["B", 0.7701, 0.0948, 0.84], ["O", 0.0697, 0.1823, 0.6407], ["B", 0.8774, 0.6817, 0.7008], ["O", 0.3455, 0.9196, 0.9233], ["O", 0.9972, 0.0279, 0.6763], ["O", 0.108, 0.9131, 0.6323], ["B", 0.0106, 0.9373, 0.6214], ["O", 0.021, 0.5162, 0.8188], ["O", 0.8141, 0.6982, 0.9643], ["B", 0.6788, 0.6697, 0.7316], ["O", 0.5967, 0.7944, 0.7919], ["O", 0.5498, 0.2202, 0.6307], ["B", 0.8825, 0.942, 0.6614], ["O", 0.8647, 0.3171, 0.9299], ["O", 0.2958, 0.5379, 0.8837], ["O", 0.5737, 0.5077, 0.965], ["O", 0.3699, 0.2485, 0.8911], ["N", 0.6763, 0.8804, 0.5982], ["Al", 0.0302, 0.3382, 0.767], ["O", 0.9008, 0.8189, 0.9233], ["O", 0.2688, 0.8872, 0.8359], ["O", 0.1754, 0.2639, 0.6833], ["O", 0.3289, 0.9391, 0.6381], ["O", 0.368, 0.4339, 0.9165], ["O", 0.3585, 0.1605, 0.7969], ["B", 0.3476, 0.918, 0.9504], ["O", 0.5463, 0.0153, 0.5972], ["B", 0.4026, 0.6236, 0.6573], ["O", 0.2192, 0.4473, 0.84], ["O", 0.3644, 0.6373, 0.9654], ["O", 0.316, 0.9741, 0.8799], ["O", 0.152, 0.5994, 0.6326], ["B", 0.2751, 0.8619, 0.8093], ["O", 0.7768, 0.2432, 0.8865], ["B", 0.082, 0.1611, 0.6675], ["O", 0.0419, 0.0167, 0.5976], ["O", 0.5702, 0.6478, 0.7446], ["O", 0.6821, 0.2275, 0.7338], ["B", 0.2209, 0.2187, 0.9536], ["B", 0.5811, 0.1187, 0.7482], ["Al", 0.483, 0.6563, 0.7728], ["O", 0.8896, 0.8955, 0.6353], ["O", 0.5487, 0.8536, 0.7016], ["O", 0.1635, 0.5925, 0.7287], ["B", 0.9015, 0.8317, 0.9503], ["O", 0.5296, 0.1647, 0.7694], ["O", 0.3382, 0.6675, 0.7628], ["B", 0.3621, 0.9085, 0.8969], ["B", 0.2215, 0.4042, 0.6796], ["Al", 0.6434, 0.9927, 0.9468], ["O", 0.8463, 0.6719, 0.8856], ["B", 0.6797, 0.0133, 0.5985], ["B", 0.8649, 0.5621, 0.8797], ["N", 0.525, 0.9759, 0.7433], ["O", 0.1126, 0.6851, 0.6709], ["B", 0.231, 0.3329, 0.8413], ["O", 0.3058, 0.1791, 0.966], ["B", 0.1, 0.596, 0.7986], ["B", 0.0646, 0.2688, 0.6213], ["O", 0.6352, 0.9908, 0.6416], ["O", 0.334, 0.4817, 0.6637], ["B", 0.2075, 0.5112, 0.8633]]}, "structure_after_r2scan": {"lattice_angstrom": [[9.567, 5.524, 0.0], [-9.567, 5.524, 0.0], [0.0, 0.0, 50.081]], "sites_fractional": [["Ga", 0.0083, 0.5043, 0.5569], ["Ga", 0.1702, 0.8377, 0.5603], ["Ga", 0.9965, 0.9999, 0.5587], ["Ga", 0.1641, 0.3327, 0.5615], ["Ga", 0.3368, 0.6701, 0.5598], ["Ga", 0.3303, 0.1664, 0.5594], ["Ga", 0.4968, 0.4985, 0.5605], ["Ga", 0.6682, 0.8319, 0.5628], ["Ga", 0.5021, 0.0002, 0.5607], ["Ga", 0.6648, 0.3379, 0.5581], ["Ga", 0.837, 0.6665, 0.5605], ["Ga", 0.8329, 0.1665, 0.5595], ["N", 0.1706, 0.6731, 0.5465], ["N", 0.3375, 0.0032, 0.5477], ["N", 0.1637, 0.1659, 0.5463], ["N", 0.331, 0.4993, 0.5479], ["N", 0.5025, 0.8344, 0.5473], ["N", 0.4963, 0.3321, 0.5468], ["N", 0.6685, 0.6655, 0.5487], ["N", 0.8331, 0.9997, 0.5466], ["N", 0.6658, 0.171, 0.5473], ["N", 0.838, 0.5005, 0.5467], ["N", 0.0014, 0.8347, 0.548], ["N", 0.9997, 0.3331, 0.5471], ["Ga", 0.1682, 0.6684, 0.5079], ["Ga", 0.3347, 0.0008, 0.5087], ["Ga", 0.1661, 0.1668, 0.5081], ["Ga", 0.3326, 0.4995, 0.5089], ["Ga", 0.5008, 0.8336, 0.5088], ["Ga", 0.4989, 0.333, 0.5081], ["Ga", 0.6669, 0.6674, 0.5092], ["Ga", 0.8329, 0.9994, 0.5083], ["Ga", 0.6662, 0.1669, 0.5084], ["Ga", 0.834, 0.5002, 0.5079], ["Ga", 0.0004, 0.8336, 0.5086], ["Ga", 0.0001, 0.3322, 0.5083], ["N", 0.0, 0.5, 0.4956], ["N", 0.1667, 0.8333, 0.4956], ["N", 0.0, 0.0, 0.4956], ["N", 0.1667, 0.3333, 0.4956], ["N", 0.3333, 0.6667, 0.4956], ["N", 0.3333, 0.1667, 0.4956], ["N", 0.5, 0.5, 0.4956], ["N", 0.6667, 0.8333, 0.4956], ["N", 0.5, 0.0, 0.4956], ["N", 0.6667, 0.3333, 0.4956], ["N", 0.8333, 0.6667, 0.4956], ["N", 0.8333, 0.1667, 0.4956], ["Ga", 0.0, 0.5, 0.4565], ["Ga", 0.1667, 0.8333, 0.4565], ["Ga", 0.0, 0.0, 0.4565], ["Ga", 0.1667, 0.3333, 0.4565], ["Ga", 0.3333, 0.6667, 0.4565], ["Ga", 0.3333, 0.1667, 0.4565], ["Ga", 0.5, 0.5, 0.4565], ["Ga", 0.6667, 0.8333, 0.4565], ["Ga", 0.5, 0.0, 0.4565], ["Ga", 0.6667, 0.3333, 0.4565], ["Ga", 0.8333, 0.6667, 0.4565], ["Ga", 0.8333, 0.1667, 0.4565], ["N", 0.1667, 0.6667, 0.4437], ["N", 0.3333, 1.0, 0.4437], ["N", 0.1667, 0.1667, 0.4437], ["N", 0.3333, 0.5, 0.4437], ["N", 0.5, 0.8333, 0.4437], ["N", 0.5, 0.3333, 0.4437], ["N", 0.6667, 0.6667, 0.4437], ["N", 0.8333, 1.0, 0.4437], ["N", 0.6667, 0.1667, 0.4437], ["N", 0.8333, 0.5, 0.4437], ["N", 0.0, 0.8333, 0.4437], ["N", 1.0, 0.3333, 0.4437], ["Ga", 0.1667, 0.6667, 0.4047], ["Ga", 0.3333, 1.0, 0.4047], ["Ga", 0.1667, 0.1667, 0.4047], ["Ga", 0.3333, 0.5, 0.4047], ["Ga", 0.5, 0.8333, 0.4047], ["Ga", 0.5, 0.3333, 0.4047], ["Ga", 0.6667, 0.6667, 0.4047], ["Ga", 0.8333, 1.0, 0.4047], ["Ga", 0.6667, 0.1667, 0.4047], ["Ga", 0.8333, 0.5, 0.4047], ["Ga", 0.0, 0.8333, 0.4047], ["Ga", 1.0, 0.3333, 0.4047], ["N", 0.0, 0.5, 0.3919], ["N", 0.1667, 0.8333, 0.3919], ["N", 0.0, 0.0, 0.3919], ["N", 0.1667, 0.3333, 0.3919], ["N", 0.3333, 0.6667, 0.3919], ["N", 0.3333, 0.1667, 0.3919], ["N", 0.5, 0.5, 0.3919], ["N", 0.6667, 0.8333, 0.3919], ["N", 0.5, 0.0, 0.3919], ["N", 0.6667, 0.3333, 0.3919], ["N", 0.8333, 0.6667, 0.3919], ["N", 0.8333, 0.1667, 0.3919], ["Ga", 0.0, 0.5, 0.3528], ["Ga", 0.1667, 0.8333, 0.3528], ["Ga", 0.0, 0.0, 0.3528], ["Ga", 0.1667, 0.3333, 0.3528], ["Ga", 0.3333, 0.6667, 0.3528], ["Ga", 0.3333, 0.1667, 0.3528], ["Ga", 0.5, 0.5, 0.3528], ["Ga", 0.6667, 0.8333, 0.3528], ["Ga", 0.5, 0.0, 0.3528], ["Ga", 0.6667, 0.3333, 0.3528], ["Ga", 0.8333, 0.6667, 0.3528], ["Ga", 0.8333, 0.1667, 0.3528], ["N", 0.1667, 0.6667, 0.34], ["N", 0.3333, 1.0, 0.34], ["N", 0.1667, 0.1667, 0.34], ["N", 0.3333, 0.5, 0.34], ["N", 0.5, 0.8333, 0.34], ["N", 0.5, 0.3333, 0.34], ["N", 0.6667, 0.6667, 0.34], ["N", 0.8333, 1.0, 0.34], ["N", 0.6667, 0.1667, 0.34], ["N", 0.8333, 0.5, 0.34], ["N", 0.0, 0.8333, 0.34], ["N", 1.0, 0.3333, 0.34], ["H", 0.3333, 1.0, 0.3197], ["H", 0.1667, 0.1667, 0.3197], ["H", 0.3333, 0.5, 0.3197], ["H", 0.5, 0.8333, 0.3197], ["H", 0.6667, 0.6667, 0.3197], ["H", 0.6667, 0.1667, 0.3197], ["H", 0.8333, 0.5, 0.3197], ["H", 0.0, 0.8333, 0.3197], ["H", 1.0, 0.3333, 0.3197], ["Ga", 0.9988, 0.5013, 0.0058], ["Ga", 0.1762, 0.8377, 0.9997], ["Ga", 0.9986, 0.9964, 0.9997], ["Ga", 0.1665, 0.3262, 0.0001], ["Ga", 0.3408, 0.6622, 0.9996], ["Ga", 0.3289, 0.1694, 0.0008], ["Ga", 0.5069, 0.5018, 0.9987], ["Ga", 0.6584, 0.8341, 0.9965], ["Ga", 0.4952, 0.9993, 0.0012], ["Ga", 0.6685, 0.3322, 0.9995], ["Ga", 0.8315, 0.6733, 0.002], ["Ga", 0.8281, 0.1625, 0.0013], ["N", 0.1711, 0.6649, 0.0119], ["N", 0.3343, 0.0056, 0.0137], ["N", 0.159, 0.1595, 0.0147], ["N", 0.3345, 0.4919, 0.0127], ["N", 0.4965, 0.8343, 0.0135], ["N", 0.5037, 0.3337, 0.0123], ["N", 0.6653, 0.6734, 0.0131], ["N", 0.8301, 0.9969, 0.0118], ["N", 0.6635, 0.165, 0.0137], ["N", 0.8327, 0.5049, 0.013], ["N", 0.0057, 0.8315, 0.0126], ["N", 0.9977, 0.3322, 0.012], ["Ga", 0.1696, 0.6685, 0.0519], ["Ga", 0.334, 0.0015, 0.0521], ["Ga", 0.1655, 0.1652, 0.0524], ["Ga", 0.3341, 0.4986, 0.0514], ["Ga", 0.5006, 0.8338, 0.0517], ["Ga", 0.5003, 0.3336, 0.0513], ["Ga", 0.6651, 0.6681, 0.0516], ["Ga", 0.8322, 0.9981, 0.0511], ["Ga", 0.6654, 0.1661, 0.0521], ["Ga", 0.8314, 0.5006, 0.0525], ["Ga", 0.0015, 0.8339, 0.0517], ["Ga", 0.0002, 0.3315, 0.0522], ["N", 0.0, 0.5, 0.0646], ["N", 0.1667, 0.8333, 0.0646], ["N", 0.0, 0.0, 0.0646], ["N", 0.1667, 0.3333, 0.0646], ["N", 0.3333, 0.6667, 0.0646], ["N", 0.3333, 0.1667, 0.0646], ["N", 0.5, 0.5, 0.0646], ["N", 0.6667, 0.8333, 0.0646], ["N", 0.5, 0.0, 0.0646], ["N", 0.6667, 0.3333, 0.0646], ["N", 0.8333, 0.6667, 0.0646], ["N", 0.8333, 0.1667, 0.0646], ["Ga", 0.0, 0.5, 0.1037], ["Ga", 0.1667, 0.8333, 0.1037], ["Ga", 0.0, 0.0, 0.1037], ["Ga", 0.1667, 0.3333, 0.1037], ["Ga", 0.3333, 0.6667, 0.1037], ["Ga", 0.3333, 0.1667, 0.1037], ["Ga", 0.5, 0.5, 0.1037], ["Ga", 0.6667, 0.8333, 0.1037], ["Ga", 0.5, 0.0, 0.1037], ["Ga", 0.6667, 0.3333, 0.1037], ["Ga", 0.8333, 0.6667, 0.1037], ["Ga", 0.8333, 0.1667, 0.1037], ["N", 0.1667, 0.6667, 0.1165], ["N", 0.3333, 1.0, 0.1165], ["N", 0.1667, 0.1667, 0.1165], ["N", 0.3333, 0.5, 0.1165], ["N", 0.5, 0.8333, 0.1165], ["N", 0.5, 0.3333, 0.1165], ["N", 0.6667, 0.6667, 0.1165], ["N", 0.8333, 1.0, 0.1165], ["N", 0.6667, 0.1667, 0.1165], ["N", 0.8333, 0.5, 0.1165], ["N", 0.0, 0.8333, 0.1165], ["N", 1.0, 0.3333, 0.1165], ["Ga", 0.1667, 0.6667, 0.1556], ["Ga", 0.3333, 1.0, 0.1556], ["Ga", 0.1667, 0.1667, 0.1556], ["Ga", 0.3333, 0.5, 0.1556], ["Ga", 0.5, 0.8333, 0.1556], ["Ga", 0.5, 0.3333, 0.1556], ["Ga", 0.6667, 0.6667, 0.1556], ["Ga", 0.8333, 1.0, 0.1556], ["Ga", 0.6667, 0.1667, 0.1556], ["Ga", 0.8333, 0.5, 0.1556], ["Ga", 0.0, 0.8333, 0.1556], ["Ga", 1.0, 0.3333, 0.1556], ["N", 0.0, 0.5, 0.1684], ["N", 0.1667, 0.8333, 0.1684], ["N", 0.0, 0.0, 0.1684], ["N", 0.1667, 0.3333, 0.1684], ["N", 0.3333, 0.6667, 0.1684], ["N", 0.3333, 0.1667, 0.1684], ["N", 0.5, 0.5, 0.1684], ["N", 0.6667, 0.8333, 0.1684], ["N", 0.5, 0.0, 0.1684], ["N", 0.6667, 0.3333, 0.1684], ["N", 0.8333, 0.6667, 0.1684], ["N", 0.8333, 0.1667, 0.1684], ["Ga", 0.0, 0.5, 0.2074], ["Ga", 0.1667, 0.8333, 0.2074], ["Ga", 0.0, 0.0, 0.2074], ["Ga", 0.1667, 0.3333, 0.2074], ["Ga", 0.3333, 0.6667, 0.2074], ["Ga", 0.3333, 0.1667, 0.2074], ["Ga", 0.5, 0.5, 0.2074], ["Ga", 0.6667, 0.8333, 0.2074], ["Ga", 0.5, 0.0, 0.2074], ["Ga", 0.6667, 0.3333, 0.2074], ["Ga", 0.8333, 0.6667, 0.2074], ["Ga", 0.8333, 0.1667, 0.2074], ["N", 0.1667, 0.6667, 0.2202], ["N", 0.3333, 1.0, 0.2202], ["N", 0.1667, 0.1667, 0.2202], ["N", 0.3333, 0.5, 0.2202], ["N", 0.5, 0.8333, 0.2202], ["N", 0.5, 0.3333, 0.2202], ["N", 0.6667, 0.6667, 0.2202], ["N", 0.8333, 1.0, 0.2202], ["N", 0.6667, 0.1667, 0.2202], ["N", 0.8333, 0.5, 0.2202], ["N", 0.0, 0.8333, 0.2202], ["N", 1.0, 0.3333, 0.2202], ["H", 0.3333, 1.0, 0.2406], ["H", 0.1667, 0.1667, 0.2406], ["H", 0.3333, 0.5, 0.2406], ["H", 0.5, 0.8333, 0.2406], ["H", 0.6667, 0.6667, 0.2406], ["H", 0.6667, 0.1667, 0.2406], ["H", 0.8333, 0.5, 0.2406], ["H", 0.0, 0.8333, 0.2406], ["H", 1.0, 0.3333, 0.2406], ["O", 0.2438, 0.9444, 0.6819], ["O", 0.4526, 0.9982, 0.8009], ["B", 0.5209, 0.7937, 0.8986], ["O", 0.6738, 0.4284, 0.5925], ["Al", 0.6721, 0.8386, 0.6343], ["B", 0.8042, 0.2862, 0.9538], ["Al", 0.5229, 0.0425, 0.6316], ["B", 0.2269, 0.5052, 0.7254], ["O", 0.2065, 0.8514, 0.5959], ["O", 0.9443, 0.5791, 0.8559], ["O", 0.2653, 0.5094, 0.6992], ["B", 0.0546, 0.5689, 0.8468], ["N", 0.8269, 0.0693, 0.8208], ["O", 0.836, 0.3786, 0.7014], ["O", 0.8577, 0.5636, 0.6749], ["Al", 0.6406, 0.986, 0.6786], ["N", 0.7848, 0.6441, 0.7135], ["B", 0.3297, 0.2298, 0.8699], ["O", 0.7575, 0.1379, 0.6941], ["O", 0.7029, 0.5944, 0.9237], ["O", 0.9202, 0.2762, 0.8385], ["B", 0.3961, 0.4339, 0.795], ["O", 0.7968, 0.1381, 0.5951], ["O", 0.0021, 0.3439, 0.6291], ["B", 0.3152, 0.3026, 0.9132], ["O", 0.59, 0.4334, 0.6354], ["O", 0.1905, 0.5743, 0.7802], ["O", 0.6908, 0.8505, 0.8422], ["B", 0.4936, 0.7231, 0.9492], ["O", 0.2311, 0.8484, 0.9651], ["O", 0.2403, 0.2796, 0.8626], ["O", 0.8791, 0.6484, 0.5961], ["N", 0.6271, 0.8394, 0.9591], ["O", 0.7856, 0.1568, 0.9644], ["B", 0.9736, 0.4318, 0.6157], ["O", 0.9759, 0.953, 0.964], ["B", 0.7478, 0.9205, 0.8177], ["B", 0.3513, 0.9749, 0.6656], ["B", 0.8628, 0.3755, 0.9078], ["N", 0.1383, 0.2742, 0.5974], ["N", 0.4637, 0.6938, 0.9207], ["O", 0.8576, 0.4417, 0.6185], ["O", 0.2847, 0.3886, 0.7799], ["O", 0.7468, 0.8953, 0.6706], ["B", 0.6908, 0.5949, 0.9506], ["B", 0.3832, 0.5583, 0.9086], ["B", 0.3874, 0.2239, 0.8235], ["N", 0.758, 0.0624, 0.8693], ["O", 0.3559, 0.3367, 0.8213], ["B", 0.209, 0.9039, 0.6198], ["O", 0.5487, 0.6687, 0.6422], ["B", 0.5032, 0.1306, 0.7919], ["B", 0.7404, 0.1301, 0.8925], ["B", 0.8178, 0.6986, 0.9106], ["O", 0.673, 0.3283, 0.6671], ["B", 0.2332, 0.6771, 0.6566], ["O", 0.1424, 0.276, 0.9654], ["B", 0.5311, 0.923, 0.7241], ["O", 0.2847, 0.1573, 0.5954], ["O", 0.1234, 0.3939, 0.7377], ["O", 0.9076, 0.5116, 0.9025], ["B", 0.9209, 0.2136, 0.8131], ["B", 0.1954, 0.6138, 0.6077], ["B", 0.6082, 0.3225, 0.6439], ["O", 0.5239, 0.5376, 0.7958], ["B", 0.167, 0.1607, 0.5989], ["O", 0.487, 0.0298, 0.6696], ["N", 0.3644, 0.1591, 0.8492], ["O", 0.4474, 0.8505, 0.8866], ["O", 0.2433, 0.7851, 0.7998], ["B", 0.6976, 0.9119, 0.8659], ["O", 0.7427, 0.3504, 0.9658], ["B", 0.8111, 0.5147, 0.6038], ["B", 0.7876, 0.4241, 0.6813], ["B", 0.3495, 0.0245, 0.8568], ["O", 0.318, 0.6658, 0.5961], ["O", 0.6442, 0.8233, 0.8878], ["O", 0.1505, 0.572, 0.8649], ["O", 0.9943, 0.2758, 0.7917], ["O", 0.485, 0.4762, 0.5966], ["B", 0.3258, 0.6528, 0.7653], ["B", 0.1375, 0.8066, 0.6843], ["O", 0.0162, 0.781, 0.6949], ["O", 0.2046, 0.2002, 0.9262], ["O", 0.4863, 0.9951, 0.9628], ["O", 0.364, 0.6984, 0.6576], ["O", 0.6715, 0.0627, 0.9151], ["O", 0.0661, 0.5119, 0.5942], ["B", 0.7768, 0.2418, 0.7107], ["B", 0.5688, 0.4425, 0.6093], ["B", 0.8304, 0.1364, 0.8456], ["O", 0.0823, 0.1904, 0.6408], ["B", 0.8843, 0.6602, 0.695], ["O", 0.3478, 0.8996, 0.9242], ["O", 0.995, 0.0428, 0.6777], ["O", 0.1003, 0.9102, 0.6318], ["B", 0.0046, 0.9395, 0.6222], ["O", 0.0743, 0.5688, 0.82], ["O", 0.8183, 0.7013, 0.9641], ["B", 0.7164, 0.6689, 0.7311], ["O", 0.7235, 0.8462, 0.7956], ["O", 0.5568, 0.211, 0.6277], ["B", 0.8809, 0.948, 0.6642], ["O", 0.8904, 0.3411, 0.9327], ["O", 0.338, 0.552, 0.8826], ["O", 0.5807, 0.5089, 0.9651], ["O", 0.3818, 0.2623, 0.8945], ["N", 0.6851, 0.878, 0.5983], ["Al", 0.1297, 0.3851, 0.772], ["O", 0.9004, 0.8241, 0.9233], ["O", 0.3104, 0.9157, 0.8396], ["O", 0.1732, 0.2765, 0.6844], ["O", 0.3264, 0.9447, 0.6364], ["O", 0.3642, 0.4389, 0.9201], ["O", 0.4412, 0.2072, 0.8011], ["B", 0.3496, 0.9147, 0.9508], ["O", 0.5467, 0.0033, 0.5968], ["B", 0.4206, 0.6129, 0.6522], ["O", 0.2633, 0.475, 0.8388], ["O", 0.3853, 0.6397, 0.966], ["O", 0.3556, 0.0026, 0.8834], ["O", 0.1574, 0.6265, 0.6329], ["B", 0.3356, 0.9013, 0.8134], ["O", 0.7923, 0.2731, 0.8897], ["B", 0.0853, 0.1735, 0.6682], ["O", 0.0333, 0.0173, 0.5982], ["O", 0.6418, 0.6867, 0.7484], ["O", 0.7457, 0.2293, 0.7375], ["B", 0.2125, 0.2175, 0.9537], ["B", 0.6306, 0.1342, 0.7517], ["Al", 0.5896, 0.7037, 0.7802], ["O", 0.8863, 0.9027, 0.6372], ["O", 0.5323, 0.8601, 0.7026], ["O", 0.3142, 0.6305, 0.7387], ["B", 0.9028, 0.8359, 0.9503], ["O", 0.6094, 0.1938, 0.7749], ["O", 0.44, 0.7194, 0.7794], ["B", 0.3835, 0.9154, 0.898], ["B", 0.2576, 0.4183, 0.6804], ["Al", 0.648, 0.0046, 0.9473], ["O", 0.8551, 0.6776, 0.8859], ["B", 0.6833, 0.0073, 0.599], ["B", 0.9014, 0.586, 0.881], ["N", 0.5342, 0.9967, 0.7444], ["O", 0.169, 0.7063, 0.6763], ["B", 0.2819, 0.3643, 0.8412], ["O", 0.3013, 0.1811, 0.9658], ["B", 0.1687, 0.6441, 0.8013], ["B", 0.0745, 0.277, 0.622], ["O", 0.6349, 0.979, 0.6416], ["O", 0.3357, 0.47, 0.6576], ["B", 0.2495, 0.5344, 0.8626]]}, "definitions": "The barrier for holes is the channel's valence edge less the insulator's, and that for electrons is the insulator's conduction edge less the channel's. By our own rule, the glass's valence edge passes over one filled level for every 20 anions, which in oxides usually puts it 0.2 to 0.7 eV under the highest, and with nitrogen can put it further. Its conduction edge passes over up to as many empty levels that are spread over fewer than ten atoms.", "run_times": ["r²SCAN and HSE06 on the channel's crystal (4 atoms): 11 s on 16 vCPUs (Intel Xeon).", "melt, quench and vibrations of the glass with PET-MAD, 6 runs (136 atoms): 2,323 to 4,282 s each on 4 vCPUs (AMD EPYC).", "r²SCAN relaxation of the glass in the DFT code, 6 runs (136 atoms): 368 to 772 s each on 16 vCPUs (Intel Xeon).", "levels of the glass in the DFT code, once with HSE06 and twice with dielectric-dependent PBE0, 6 runs (136 atoms): 414 to 582 s each on 16 vCPUs (Intel Xeon).", "melt and quench of the insulator on the channel with PET-MAD, 10 runs (320 atoms): 1,264 to 1,703 s each on 16 vCPUs (AMD EPYC, Intel Xeon).", "r²SCAN relaxation of the stack in the DFT code, 10 runs (410 atoms): 531 to 2,457 s each on 16 vCPUs (Intel Xeon)."]}